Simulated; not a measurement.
{"material": "amorphous C₆₆B₃₄ at 2.006 g/cm³", "nominal_atomic_percent": {"B": 34.0, "C": 66.0}, "how_its_cells_were_made": "Learned potentials (NEPs) cooled 6 melts of about 100 atoms (starting temperature 3800 to 4100 K) at 8.3 to 34 K/ps, at the stated density. Of several coolings of each, the amorphous one of lowest energy was annealed by the learned potential PET-MAD. The amorphous ones were 4 from NEP89. VASP, in r²SCAN+rVV10 without spin, then relaxed each glass's atoms at 0 K. Springs hindered gas molecules from forming while it was hot. The density is an input. So fast a quench leaves far more dangling bonds than a real film has, and the composition may really crystallise or unmix.", "cell": "Number 1 of 4. One cell's values scatter about the glass's.", "atoms_in_the_cell": {"B": 34, "C": 66}, "structure": {"method": "A learned potential's quench, last relaxed in r²SCAN+rVV10 by our DFT code.", "cubic_cell_side_angstrom": 9.866, "positions_angstrom": {"B": [[0.47, 4.03, 1.77], [1.68, 9.84, 8.91], [9.37, 5.09, 6.42], [3.95, 2.63, 1.78], [6.5, 8.0, 5.64], [5.16, 8.07, 2.68], [4.38, 1.06, 8.26], [3.5, 2.98, 3.48], [9.32, 8.22, 8.93], [1.34, 6.39, 9.65], [6.81, 7.78, 8.12], [6.23, 2.6, 4.13], [4.24, 7.34, 4.24], [1.02, 2.33, 9.49], [2.2, 1.86, 1.81], [6.42, 6.77, 0.12], [3.02, 2.45, 6.21], [2.1, 4.9, 3.48], [3.75, 4.76, 5.48], [8.96, 4.67, 9.29], [0.21, 9.01, 4.11], [8.26, 2.45, 0.35], [4.38, 5.48, 3.01], [3.04, 7.18, 1.49], [3.78, 9.74, 1.21], [4.3, 1.34, 5.6], [6.64, 6.24, 2.19], [4.68, 5.5, 8.28], [5.34, 0.97, 2.46], [6.72, 1.74, 7.92], [9.84, 0.03, 7.33], [7.96, 8.22, 3.08], [8.51, 4.32, 3.78], [6.33, 3.6, 2.12]], "C": [[4.88, 9.51, 2.28], [6.1, 9.42, 9.28], [3.17, 7.21, 5.47], [5.74, 1.87, 5.42], [7.58, 3.26, 5.95], [9.58, 5.09, 4.85], [7.5, 3.48, 4.54], [2.05, 1.53, 8.68], [1.95, 7.3, 8.52], [8.57, 8.76, 4.37], [3.68, 1.02, 6.92], [5.65, 5.04, 2.18], [0.54, 9.86, 2.8], [5.8, 0.63, 8.55], [1.48, 0.09, 5.25], [4.06, 6.19, 5.95], [3.54, 3.79, 6.71], [8.83, 8.29, 1.78], [1.98, 6.07, 1.15], [0.04, 5.72, 8.82], [3.54, 4.51, 3.94], [0.87, 5.02, 4.35], [5.95, 7.39, 6.97], [3.83, 3.28, 9.21], [6.29, 8.2, 9.62], [0.37, 5.95, 7.4], [3.43, 1.38, 0.88], [1.93, 7.55, 5.92], [5.52, 2.42, 2.72], [3.93, 4.14, 8.03], [2.49, 8.52, 9.13], [8.31, 3.67, 8.28], [7.92, 8.71, 5.59], [0.06, 9.63, 8.98], [5.04, 4.85, 0.79], [9.77, 7.0, 9.73], [8.85, 4.16, 2.25], [7.69, 2.51, 8.79], [1.31, 8.56, 5.04], [3.97, 7.01, 2.71], [1.57, 5.11, 2.04], [3.12, 8.47, 0.53], [2.07, 0.99, 4.25], [8.78, 7.19, 0.92], [8.64, 8.99, 6.83], [1.6, 0.91, 2.91], [1.42, 6.94, 7.24], [9.7, 9.46, 1.64], [2.22, 1.31, 7.19], [4.23, 3.7, 0.62], [4.93, 6.47, 7.04], [9.71, 1.83, 0.48], [5.33, 5.75, 9.63], [8.29, 4.79, 0.88], [9.76, 0.38, 0.4], [6.62, 7.44, 3.15], [7.74, 3.49, 1.43], [8.39, 4.01, 6.88], [6.61, 2.22, 6.45], [5.78, 7.57, 4.37], [3.42, 1.83, 9.29], [8.23, 8.22, 7.92], [3.03, 1.98, 4.64], [0.98, 2.72, 1.1], [7.69, 6.21, 1.0], [1.19, 0.56, 6.57]]}}, "density": {"method": "It's an input.", "g_per_cm3": 2.01}, "pressure": {"method": "The static pressure at that density, in r²SCAN+rVV10 by our DFT code.", "known_error": "It was within 1.5 GPa of VASP's in 19 films. It depends on the quench, and isn't a prediction of a deposited film's stress.", "gpa": -1.2}, "thermal_conductivity": {"method": "Calculated by the harmonic theory of Allen and Feldman, in r²SCAN+rVV10 without spin, by our plane-wave PAW DFT code. That relaxed the cell's atoms again at its volume, to 0.003 eV/Å, and found its force constants by perturbation theory, at 500 eV and the k-point (¼, ¼, ¼). They were interpolated to 4×4×4 wavevectors. The long-ranged forces of the Born charges are left out in this cell, where the filled and empty levels at that k-point, which may be a defect's, lie within 0.5 eV, and the levels there are smeared by 0.05 eV. A mode's diffusivity sums its couplings to the others by the heat flux, and we gave that sum's delta function a Gaussian's standard deviation of 2.4 meV, which is four spacings of the lower half of the modes. The modes have Bose–Einstein statistics, and the structure is frozen at every temperature. Anharmonicity, the long free paths of sound waves, any electrons' heat and a film's interfaces are left out.", "known_error": "It failed its check, and can read far too low. For 17 films of silicon nitride, silicon and carbon at room temperature, it gave a median 0.7 of the measured value, and 0.4 to 1.0 for eight in ten. It told them apart no better than one constant does. Hydrogenated silicon came out at a third of the measured value, and a bulk diamond-like carbon at under a tenth. Three carbon films read 0.8 to 1.5 at room temperature, and 0.4 to 0.9 at 100 K.", "cautions": ["Some of these results are doubtful; see the notes after them."], "at_300_k_w_per_m_k": 1.69, "along_x_y_and_z_at_300_k_w_per_m_k": [1.42, 1.57, 2.09], "by_temperature_w_per_m_k": {"100 K": 0.464, "150 K": 0.819, "200 K": 1.16, "250 K": 1.45, "300 K": 1.69, "400 K": 2.04, "500 K": 2.27, "600 K": 2.42}, "notes_on_the_results": {"cautions": ["In this cell, halving or doubling the Gaussian changes the value at 100 K by 13%."]}}, "notes_on_the_results": {"remarks": ["2 of the 6 melts ended with crystallites or stacked layers, and are left out."]}, "run_times": ["r²SCAN+rVV10 relaxation, perturbation theory and Allen–Feldman sums in our DFT code (100 atoms): 308 s on 16 vCPUs (AMD EPYC)."]}